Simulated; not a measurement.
{"step": "Rh(Me-amd)(CO)2* → Rh(CO)2* + Me-amd*", "covered_by": "Si*, 16 in the cell, or 10.2 a nm²", "abbreviations": {"Me-amd": "N,N'-dimethylacetamidinate, C4H9N2"}, "face": "Rh(111)", "about": "Part of a network of reactions for the thermal atomic layer deposition of Rh on itself. The slab was cut from the crystal at rev-vdW-DF2's lattice (a = 3.811 Å), and is 6.6 Å thick, with its lowest 50% of atoms held. In rev-vdW-DF2's tests of this slab with Cl, CO and an adatom, a finer k-mesh than the energies' moved an energy of adsorption by up to 0.01 eV (0.6%), a wider cell (where the site was the same) by 0.04 eV (2.1%), and more held layers by 0.06 eV (3.0%), where the percentages are of those energies' mean size. The clean slab has no moment in rev-vdW-DF2, but r²SCAN+rVV10 has a magnetic state that is 3 meV an atom lower, which isn't used.", "method": "Plane-wave PAW DFT in our DFT code. rev-vdW-DF2 made the structures and vibrations, from starts that learned potentials proposed, and r²SCAN+rVV10, optB88-vdW and RPBE are single points on those structures. optB88-vdW is close kin to rev-vdW-DF2, so their agreement shows little. RPBE has no dispersion, so it binds large fragments too weakly, to the slab and to each other. A star marks what is adsorbed. Energies are electronic, with no zero-point energy unless they say so. PET-MAD ran with D3 dispersion. The slab is Rh100, with its lowest 50 atoms held, in a cell of 1.57 nm² by 27.5 Å, with a dipole correction. Its k-mesh is 2×2 shifted for structures and 3×3 for energies, which are extrapolated from a Gaussian smearing of 0.2 eV. Each energy had a search for lower electronic states. rev-vdW-DF2's also tested for a magnet, and the other methods have spin only where it found one. In a bond or a structure the slab's atoms are marked (s) and the layer's (l), and z is from the slab's highest atom under the layer alone. Atoms count as bonded within 1.22 times the sum of their covalent radii plus 0.1 Å, and hollows of different stacking aren't told apart. Wavenumbers are with the slab held still, so by the reduced mass the stretch of a bond to one of its atoms is too low, by up to about half where that atom is much the lighter. The layer is held still too, so the stretch of a heavy atom's bond to one of its light atoms can be several times too low. The layer serves as the surface. Its atoms stay near their places in the lowest arrangement found in which all touch the slab, and none of the slab's moves by over about 1.8 Å. Each energy is taken against that layer alone. Whatever the equation names is added to the whole layer. Whether such a layer would form, or last at a process's temperature, isn't tested here. Each reactant and product is at its lowest found, in a cell of its own with the whole layer.", "the_layer_alone_in_rev-vdW-DF2": {"copies_by_their_bonds": {"Si to 3 Rh": 16}, "contacts_of_bonding_length_between_copies": {"Si–Si": 19}}, "search": "The learned potential PET-MAD began 32 scans, and refined the lowest. DFT tried 2 of its lowest paths, and a lower one may exist. Moves between sites are taken to be faster than the step.", "known_errors": ["Against 15 barriers of small molecules on Ru, Rh, Ir and NiAl, derived from measurements (three are those of functionals that match molecular beams, one of them RPBE), the mean absolute error was 0.41 eV (46% of the mean size) in rev-vdW-DF2, 0.50 (55%) in r²SCAN+rVV10, 0.35 (39%) in optB88-vdW and 0.16 (18%) in RPBE. On average rev-vdW-DF2 put the 7 from the gas 0.56 eV (77%) too low, the 5 splittings on the surface 0.29 eV (31%) too low and the 3 recombinations 0.28 eV (22%) too high. In rev-vdW-DF2, 29 differences between them of over 0.2 eV (0.87 on average) were 58% off, and 86% had the right sign. So rev-vdW-DF2 missed our pass mark (0.2 eV and 25%, with differences under 50% off and 85% right in sign). RPBE met it. Trends between faces are barely tested. No measured case had a halogen, a precursor or a large ligand, or was on Mo or a silicide.", "In all 26 whole reactions that were checked against tabulated enthalpies (of metal halides, carbonyls and RuO₄), all four methods put the way from the gaseous precursor to the film too far uphill, by a mean 1.6 to 1.9 eV a molecule (47% to 57% of the mean size). Their spread doesn't show this error, and how it's shared among the steps is unknown.", "That check is of clean faces. Among spectators only two values were checked, water's binding among O on Ru and CO's barrier to burning among O on Rh (with 0.44 of a layer, against the measured 0.5), and the mean absolute error was 0.18 eV (20% of the mean size) in rev-vdW-DF2, 0.33 (37%) in r²SCAN+rVV10, 0.18 (21%) in optB88-vdW and 0.27 (30%) in RPBE. These are too few for a pass.", "A lower arrangement may exist. A fragment that is no step's reactant has seldom had such a start.", "Of 161 random states and tops on covered faces, a search twice as long from another seed found one lower by over 0.1 eV for 29 (18%), by 1.12 eV at most, and only a higher one for 25. It found one for 1 of the 2 that had none.", "In 14 random cases with no spin in the narrower cells, VASP's r²SCAN+rVV10 gave the saddles' heights over their two ends within 0.008 eV of this program's on average (1.0% of their mean size), and 0.04 eV at worst."], "outcome": "The top is a saddle that was converged on DFT's forces, with a negative curvature along its mode. DFT relaxations from its two sides gave the structures before and after it. Those could stop at 0.05 eV/Å, so either may be a shelf and no true minimum.", "top_above_the_reactants_eV": {"covered": {"rev-vdW-DF2": 0.09, "r²SCAN+rVV10": 0.15, "optB88-vdW": 0.07, "RPBE": 0.09, "range": "0.08 eV, of values near zero (0.08 eV without RPBE)"}, "clean": {"r²SCAN+rVV10": 0.3, "optB88-vdW": 0.26, "RPBE": 0.38}}, "top_above_the_free_molecule_eV": {"covered": {"rev-vdW-DF2": -3.37, "r²SCAN+rVV10": -4.02, "optB88-vdW": -3.4, "RPBE": -1.68, "range": "2.34 eV, 75% of their mean size (0.65 eV without RPBE)", "signs": "agree"}, "clean": {"rev-vdW-DF2": -3.29, "r²SCAN+rVV10": -3.93, "optB88-vdW": -3.25, "RPBE": -0.59}}, "rise_of_the_top_from_the_clean_face_eV": {"rev-vdW-DF2": -0.08, "r²SCAN+rVV10": -0.09, "optB88-vdW": -0.15, "RPBE": -1.09, "range": "1.01 eV, 287% of their mean size (0.07 eV without RPBE)", "signs": "agree"}, "rates": {"about": "By transition-state theory, at kT/h over the highest in free energy of the top and the two sides, with no tunnelling, diffusion or count of equivalent paths. Where two fragments meet, a constant is per site, and is to be multiplied by both coverages. The adsorbate's atoms vibrate harmonically on a rigid slab, with imaginary modes and those under 50 cm⁻¹ raised to that, which understates the entropy of what is loosely bound. They leave out the layer's own vibrations and the entropy of its arrangements. The products apart have no energy here, so no rise to them is counted.", "°C": [200, 300, 400], "forward": {"rev-vdW-DF2_zero_point_change_to_the_top_eV": -0.01, "rev-vdW-DF2_prefactor_over_the_top_at_300_°C_per_s": "3.7e+12", "log10_rate_constant_per_s": {"rev-vdW-DF2": [11.7, 11.9, 12.0], "r²SCAN+rVV10": [11.1, 11.4, 11.6], "optB88-vdW": [12.0, 12.1, 12.2], "RPBE": [11.7, 11.9, 12.0], "range": [0.9, 0.7, 0.6], "range_without_RPBE": [0.9, 0.7, 0.6]}}, "from_the_gas": {"about": "Of an ideal gas that is trapped at every collision, and then either leaves or takes this step, on 15 sites a nm².", "collisions_per_site_and_s_at_10_Pa": [5200.0, 4700.0, 4300.0], "log10_chance_per_collision": {"rev-vdW-DF2": [0.0, 0.0, 0.0], "r²SCAN+rVV10": [0.0, 0.0, 0.0], "optB88-vdW": [0.0, 0.0, 0.0], "RPBE": [0.0, 0.0, 0.0], "range": [0.0, 0.0, 0.0], "range_without_RPBE": [0.0, 0.0, 0.0]}}}, "in_rev-vdW-DF2": {"apart": {"Rh(Me-amd)(CO)2*": "Rh to 3 Si; N to 1 Si"}, "along_the_path": {"before": {"eV_against_the_top_on_the_structures_mesh": -0.06, "parting_Rh1–N12_Å": 2.3, "bonded": "Rh to 3 Si; N to 1 Si"}, "top": {"eV_against_the_top_on_the_structures_mesh": 0.0, "parting_Rh1–N12_Å": 2.57, "bonded": "Rh to 3 Si; N to 1 Si"}, "after": {"eV_against_the_top_on_the_structures_mesh": -0.54, "parting_Rh1–N12_Å": 3.33, "bonded": "Rh to 1 Rh and 3 Si; N to 1 Si (×2)"}}, "at_the_top": {"bonds_to_the_slab_Å": {"Rh1–Si(l)": [2.38, 2.42, 2.49], "N6–Si(l)": [1.79]}, "own_bonds_Å": {"C2–N6": 1.47, "N6–C7": 1.37, "C7–C8": 1.51, "C7–N12": 1.31, "N12–C13": 1.46, "Rh1–C17": 1.94, "C17–O18": 1.15, "Rh1–C19": 1.95, "C19–O20": 1.15}, "bader_charge_e": -1.07, "bader_charges_e": {"Rh1": -0.12, "C2": 0.3, "N6": -1.45, "C7": 1.03, "C8": 0.01, "N12": -1.13, "C13": 0.33, "C17": 0.98, "O18": -1.11, "C19": 0.97, "O20": -1.11}, "work_function_eV": {"the_layer_alone": 5.13, "with_it": 4.13}, "wavenumbers_cm-1": "60i 40 51 52 56 67 91 107 114 121 133 156 165 212 231 247 270 302 342 347 360 394 399 404 411 442 518 533 615 814 948 998 1023 1075 1086 1106 1116 1161 1324 1351 1381 1408 1411 1423 1434 1437 1452 1457 1527 1995 2021 2904 2925 2950 2969 2995 2997 3008 3017 3076", "structure_Å": "Rh1 0.00 0.00 3.48; C2 -4.81 -1.25 3.83; H3 -5.36 -1.03 2.91; H4 -5.28 -2.12 4.31; H5 -4.88 -0.37 4.48; N6 -3.40 -1.52 3.48; C7 -2.55 -1.97 4.44; C8 -3.13 -2.32 5.78; H9 -3.80 -1.52 6.14; H10 -2.35 -2.46 6.53; H11 -3.73 -3.24 5.71; N12 -1.27 -2.12 4.16; C13 -0.43 -2.89 5.07; H14 -0.89 -3.85 5.33; H15 0.52 -3.11 4.56; H16 -0.20 -2.34 6.00; C17 1.62 -0.71 4.27; O18 2.66 -1.02 4.65; C19 -0.43 1.49 4.66; O20 -0.68 2.38 5.34; Si(l) 1.30 0.85 1.68; Si(l) -1.56 0.87 1.74; Si(l) -0.12 -1.77 1.82; Si(l) -3.06 -1.56 1.72"}}, "notes": ["Rh(Me-amd)(CO)2* is bound differently on the clean face (Rh to 3 Rh; N to 1 Rh; C to 3 Rh; C to 1 Rh), so the two faces' values are of unlike states.", "The two faces' tops are bound in unlike ways, so their difference includes a change of path."], "doubts": ["Some of these results are doubtful; see the notes after them."], "notes_on_the_results": {"doubts": ["Rh(Me-amd)(CO)2* moves an atom of the slab or the layer by 1.33 Å, so it doesn't simply lie on the face as that was cut.", "Rh(Me-amd)(CO)2* on the clean face has a ligand that touches its Rh only by another atom than the usual C, which is 2.60 Å away.", "The top moves an atom of the slab or the layer by 1.25 Å, so it doesn't simply lie on the face as that was cut."]}, "run_times": ["a search for a fragment's layers with the learned potential PET-MAD (133 atoms): 6,800 s on 16 vCPUs (Intel Xeon).", "anneals by molecular dynamics, and relaxations with a learned potential, and not DFT (116 atoms): 136 s on one shared H100.", "relaxations with a learned potential, and not DFT (116 atoms): 2 s on one shared H100.", "rev-vdW-DF2 relaxation of a slab in our DFT code, 5 runs (116 atoms): 105 to 174 s each on 16 vCPUs (AMD EPYC, Intel Xeon).", "rev-vdW-DF2 single point on a slab in our DFT code, with a search for lower electronic states, 3 runs (116 atoms): 72 to 1,750 s each on 16 vCPUs (AMD EPYC, Intel Xeon).", "a search for a fragment's poses with the learned potential PET-MAD (136 atoms): 2,853 s on 16 vCPUs (Intel Xeon).", "a search for a step's saddles with the learned potential PET-MAD (136 atoms): 3,422 s on 16 vCPUs (Intel Xeon).", "rev-vdW-DF2 search for a saddle and its ends in our DFT code, with the learned potential PET-MAD choosing the steps (136 atoms): 1,821 s on 16 vCPUs (AMD EPYC).", "r²SCAN+rVV10 single point on a slab in our DFT code, with a search for lower electronic states, 2 runs (116 to 136 atoms): 927 to 1,183 s each on 16 vCPUs (Intel Xeon).", "optB88-vdW single point on a slab in our DFT code, with a search for lower electronic states, 2 runs (116 to 136 atoms): 127 to 141 s each on 16 vCPUs (AMD EPYC, Intel Xeon).", "RPBE single point on a slab in our DFT code, with a search for lower electronic states, 2 runs (116 to 136 atoms): 225 to 378 s each on 16 vCPUs (Intel Xeon).", "a run of our DFT code that needed more memory (136 atoms): 375 s on 16 vCPUs (AMD EPYC).", "rev-vdW-DF2 single point on a slab in our DFT code, with a search for lower electronic states (136 atoms): 693 s on 32 vCPUs (AMD EPYC).", "rev-vdW-DF2 force constants of an adsorbate by finite differences in our DFT code, 4 runs (136 atoms): 1,337 to 2,704 s each on 16 vCPUs (AMD EPYC, Intel Xeon)."]}